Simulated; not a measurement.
{"guest": "H", "face": "CsCl-type RuSi(110)", "about": "H on the face and between the atoms under it. That bears on whether it gathers at the face of a growing film of RuSi, or is buried in it. The face was cut from the crystal with a = 2.93 Å, with Ru and Si outermost.", "coverage": "7 H atoms in the cell, or 9.6 on each nm². One goes under the face while the others stay on their sites.", "method": "Plane-wave PAW DFT in VASP 6.6.1, with its usual datasets at 450 eV. rev-vdW-DF2 made the structures, from the proposals of the learned potential PET-MAD. RPBE, BEEF-vdW and r²SCAN+rVV10 are single points on those, with all lengths scaled to each one's own lattice. The face is an ideal one, in a small cell with no other defect, and energies are electronic unless they say otherwise. The slab is Ru36Si36, 10.4 Å thick with its lowest 24 atoms held, in a cell of 0.73 nm² by 23.9 Å. Its k-mesh is 3×3 for structures and 4×4 shifted for energies, which are extrapolated from a Gaussian smearing of 0.2 eV, and have a dipole correction. The slab's runs have no spin, and each state was tested for a magnet from one start in rev-vdW-DF2. Against rev-vdW-DF2's, lengths are +0.6% in RPBE, +0.3% in BEEF-vdW, -0.6% in r²SCAN+rVV10. A depth is measured from the surface that a ball of radius 4 Å traces as it rolls over the film's nuclei. An atom is on the face where that is negative, shallow down to 2.15 Å, and deep from there to 4.3 Å.", "search": "PET-MAD relaxed 64 layers on the lone atom's sites, and DFT 3 of them. The layer is the lowest whose atoms all stay apart and on the face. The atom that goes under is PET-MAD's most weakly bound, among those whose removal moves no other by over 0.9 Å, if there are any. PET-MAD relaxed 480 starts of that atom, on the face and under it, and found 92 minima that leave the other atoms on their sites. DFT relaxed the lowest few of each zone, and also started in up to three shallow holes where PET-MAD has no minimum. A zone's state is the lowest that ended there. Any structure in which whole planes of the film had slid was set aside, even if lower, since these values are for the unfaulted film. PET-MAD then tried 0 bands between near minima, and 0 pushes of the atom. A top is the highest saddle that DFT converged on the lowest route that was found between two states, and was followed down on both sides. A route may begin at any site on the face whose depth is less than −0.8 Å, since moves along the face are taken to be easier. A lower state or route may exist, and a hop this near the face needn't have the bulk's barrier.", "known_errors": ["Our check against measurements, mostly quoted ones, had only lone atoms in pure metals, with no halogen and only two on a lattice site. It added the interstitials' zero-point energies. For the deepest H's energy against the enthalpy of solution in the bulk, in 14 cases (H), rev-vdW-DF2 was off by a mean 0.11 eV (24% of their mean size), and by 21% in the changes between them, which met our mark. The first figure is 42% in RPBE, 52% in BEEF-vdW and 23% in r²SCAN+rVV10. For the face's state against the deepest, beside the enthalpy of segregation, in 15 cases (C, S, Si and H), rev-vdW-DF2 was off by a mean 0.29 eV (23% of their mean size), and by 56% in the changes between them, which missed our mark. The first figure is 25% in RPBE, 25% in BEEF-vdW and 30% in r²SCAN+rVV10. Those on a lattice site were off by 0.70 eV (50%) and 0.75 eV (79%), against measurements that we had marked beforehand as weak.", "For the barriers against measured ones, most of which are of diffusion in the bulk and were set beside the inner hop's, in 15 cases (C, H, N and O), rev-vdW-DF2 was off by a mean 0.24 eV (18% of their mean size), and by 34% in the changes between them, which missed our mark. The first figure is 17% in RPBE, 19% in BEEF-vdW and 19% in r²SCAN+rVV10.", "In random samples, the differences between a case's states and tops moved by a mean 0.01 eV (1% of their mean size) and at most 0.10 eV, in 174 cases, with two more k-points each way in rev-vdW-DF2. Lone atoms' formation energies then moved by a mean 0.01 eV (1% of their mean size) and at most 0.14 eV, in 171 cases. The Bader charges' grid wasn't tested.", "Our DFT code, a second code with its own datasets, differed on the energies between states and tops by a mean 0.02 eV (1% of their mean size) and at most 0.14 eV, in 122 cases, and in r²SCAN+rVV10 by a mean 0.02 eV (1% of their mean size) and at most 0.15 eV, in 122 cases. It didn't repeat the formation energies.", "On lattice sites, a larger slab moved those differences in rev-vdW-DF2 by a mean 0.11 eV (13% of their mean size) and at most 0.53 eV, in 18 cases, and the formation energies by a mean 0.09 eV (5% of their mean size) and at most 0.59 eV, in 20 cases.", "Between the atoms, a larger slab moved those differences in rev-vdW-DF2 by a mean 0.08 eV (4% of their mean size) and at most 0.37 eV, in 9 cases, and the formation energies by a mean 0.05 eV (4% of their mean size) and at most 0.20 eV, in 9 cases.", "With three times the starts, on the same potential, 1 of 119 states and 1 of 15 tops were new or over 0.05 eV lower."], "states": {"on the face": {"mean_formation_energy_eV": {"from": "½ H2, in the gas", "rev-vdW-DF2": -0.19, "RPBE": -0.04, "BEEF-vdW": 0.0, "r²SCAN+rVV10": -0.23, "range": "0.23 eV, 200% of their mean size", "signs": "too near zero to tell"}, "in_rev-vdW-DF2": {"depth_Å": -1.63, "height_over_the_clean_face's_outermost_atoms_Å": 1.52, "nearest_neighbours_Å": {"Ru": [1.64]}, "nearest_other_guest_Å": 2.93, "bader_charge_e": -0.13, "largest_move_of_a_film_atom_Å": 0.16, "strain_energy_of_the_film_without_its_guests_on_the_structures_mesh_eV": 0.22, "wavenumbers_cm-1": "261 582 1881", "it_and_its_neighbours_Å": "H 0.00 0.00 1.52; Ru 0.00 0.00 -0.11; H -0.82 2.81 1.51; H -3.92 -1.37 1.51; H 0.84 -2.81 1.51; H 3.93 1.38 1.51; H -2.07 -3.84 1.35; H 2.06 3.84 1.35"}}, "shallow": {"energy_over_that_on_the_face_eV": {"rev-vdW-DF2": 1.29, "RPBE": 1.21, "BEEF-vdW": 1.28, "r²SCAN+rVV10": 1.36, "range": "0.15 eV, 12% of their mean size", "signs": "agree"}, "in_rev-vdW-DF2": {"depth_Å": 0.27, "height_over_the_clean_face's_outermost_atoms_Å": -0.53, "nearest_neighbours_Å": {"Ru": [1.77, 1.8], "Si": [1.92, 1.93]}, "nearest_other_guest_Å": 3.25, "bader_charge_e": -0.3, "largest_move_of_a_film_atom_Å": 0.45, "strain_energy_of_the_film_without_its_guests_on_the_structures_mesh_eV": 0.72, "wavenumbers_cm-1": "772 898 1070", "it_and_its_neighbours_Å": "H 0.00 0.00 -0.53; Ru 1.67 0.50 -0.19; Ru -0.29 -0.21 -2.29; Si 0.32 -1.77 0.14; Si -0.87 1.52 0.28; H 1.10 3.39 1.51; H -2.35 -0.92 1.52; H 2.81 -2.18 1.54; H -3.40 1.84 1.55; H -0.45 -3.34 1.42; H -2.17 -4.00 1.32"}}, "deep": {"energy_over_that_on_the_face_eV": {"rev-vdW-DF2": 1.67, "RPBE": 1.58, "BEEF-vdW": 1.65, "r²SCAN+rVV10": 1.84, "range": "0.26 eV, 15% of their mean size", "signs": "agree"}, "in_rev-vdW-DF2": {"depth_Å": 3.33, "height_over_the_clean_face's_outermost_atoms_Å": -3.61, "nearest_neighbours_Å": {"Ru": [1.69, 1.69], "Si": [1.82, 1.94]}, "nearest_other_guest_Å": 5.29, "bader_charge_e": -0.33, "largest_move_of_a_film_atom_Å": 0.28, "strain_energy_of_the_film_without_its_guests_on_the_structures_mesh_eV": 0.65, "wavenumbers_cm-1": "585 1153 1653", "it_and_its_neighbours_Å": "H 0.00 0.00 -3.61; Ru -0.86 1.29 -4.28; Ru 0.17 -1.56 -4.25; Si -0.34 -0.18 -1.83; Si 1.74 0.59 -4.23; H -3.65 -2.94 1.55; H -0.91 1.23 1.62; H 3.94 -0.11 1.54; H -1.68 4.03 1.55; H 1.05 -1.24 1.43; H -0.68 -1.87 1.43"}}}, "barriers": {"rates": "By transition-state theory for one atom, at kT/h over the highest in free energy of the top and the two states, with no tunnelling or count of equivalent paths. Only that atom vibrates, harmonically and as in rev-vdW-DF2, with modes under 50 cm⁻¹ raised to that. At a top it has the two modes across its own motion.", "°C": [200, 300, 400], "from the face to the shallow state": {"route": "PET-MAD had no route, so DFT searched from the straight line between the buried state and a near site on the face.", "inward": {"barrier_eV": {"rev-vdW-DF2": 1.33, "RPBE": 1.22, "BEEF-vdW": 1.29, "r²SCAN+rVV10": 1.38, "range": "0.16 eV, 12% of their mean size"}, "rev-vdW-DF2_zero_point_change_to_the_top_eV": -0.04, "rev-vdW-DF2_prefactor_at_300_°C_per_s": "5.1e+12", "log10_rate_constant_per_s": {"rev-vdW-DF2": [-1.1, 1.3, 3.1], "RPBE": [-0.1, 2.2, 3.8], "BEEF-vdW": [-0.9, 1.6, 3.3], "r²SCAN+rVV10": [-1.8, 0.8, 2.6], "range": [1.7, 1.4, 1.2]}}, "outward": {"barrier_eV": {"rev-vdW-DF2": 0.05, "RPBE": 0.02, "BEEF-vdW": 0.01, "r²SCAN+rVV10": 0.02, "range": "0.04 eV, of values near zero"}, "rev-vdW-DF2_zero_point_change_to_the_top_eV": -0.04, "rev-vdW-DF2_prefactor_at_300_°C_per_s": "1.0e+13", "log10_rate_constant_per_s": {"rev-vdW-DF2": [12.9, 13.0, 13.0], "RPBE": [13.0, 13.1, 13.1], "BEEF-vdW": [13.0, 13.1, 13.1], "r²SCAN+rVV10": [13.0, 13.1, 13.1], "range": [0.1, 0.1, 0.1]}}, "top_in_rev-vdW-DF2": {"depth_Å": -0.16, "height_over_the_clean_face's_outermost_atoms_Å": -0.14, "nearest_neighbours_Å": {"Ru": [1.75, 2.15], "Si": [1.81, 1.82]}, "nearest_other_guest_Å": 2.9, "bader_charge_e": -0.39, "largest_move_of_a_film_atom_Å": 0.48, "strain_energy_of_the_film_without_its_guests_on_the_structures_mesh_eV": 0.76, "wavenumbers_cm-1": "951 1095", "it_and_its_neighbours_Å": "H 0.00 0.00 -0.14; Ru 1.68 0.49 -0.18; Si -0.86 1.55 0.25; Si 0.33 -1.78 0.04; Ru -0.26 -0.25 -2.26; H 1.09 3.39 1.52; H -2.18 -0.92 1.54; H 2.73 -2.21 1.53; H -3.40 1.81 1.54; H -0.42 -3.41 1.41; H -2.13 -4.00 1.31"}, "minima_on_its_two_sides_in_rev-vdW-DF2": {"outer": {"is": "on the face", "depth_Å": -1.63, "eV_against_the_top_on_the_structures_mesh": -1.36}, "inner": {"is": "shallow", "depth_Å": 0.27, "eV_against_the_top_on_the_structures_mesh": -0.05}}}, "from the shallow state to the deep state": "Unknown, which doesn't show that it's high. The search with the potential found no route."}, "run_times": ["rev-vdW-DF2 single points on a crystal at several volumes in VASP (2 atoms): 370 s on 16 vCPUs (AMD EPYC).", "RPBE single points on a crystal at several volumes in VASP (2 atoms): 31 s on 16 vCPUs (AMD EPYC).", "BEEF-vdW single points on a crystal at several volumes in VASP (2 atoms): 431 s on 16 vCPUs (AMD EPYC).", "r²SCAN+rVV10 single points on a crystal at several volumes in VASP (2 atoms): 89 s on 16 vCPUs (AMD EPYC).", "a search with the learned potential PET-MAD, 7 runs (72 to 79 atoms): 30 to 861 s each on 16 vCPUs (AMD EPYC, Intel Xeon).", "rev-vdW-DF2 relaxation of a slab in VASP, with the learned potential PET-MAD choosing the steps, 18 runs (72 to 79 atoms): 981 to 4,575 s each on 16 vCPUs (AMD EPYC, Intel Xeon).", "rev-vdW-DF2 single point on a slab in VASP, with Bader's charges by critic2, 8 runs (72 to 79 atoms): 584 to 1,006 s each on 16 vCPUs (AMD EPYC, Intel Xeon).", "RPBE, BEEF-vdW and r²SCAN+rVV10 single points on a slab in VASP, 5 runs (72 to 79 atoms): 2,927 to 5,324 s each on 16 vCPUs (AMD EPYC, Intel Xeon).", "rev-vdW-DF2 test for spin in VASP (72 atoms): 4,299 s on 16 vCPUs (AMD EPYC).", "rev-vdW-DF2 test for spin, force constants of a guest, and single point without it in VASP, 4 runs (79 atoms): 2,991 to 6,191 s each on 16 vCPUs (AMD EPYC, Intel Xeon).", "rev-vdW-DF2 band between two minima in VASP, with the learned potential PET-MAD choosing the steps (79 atoms): 8,425 s on 32 vCPUs (AMD EPYC).", "rev-vdW-DF2 relaxation of a molecule, and its single points in four functionals, in VASP (2 atoms): 132 s on 16 vCPUs (AMD EPYC)."]}